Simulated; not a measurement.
{"formula": "AmI2", "space_group": "P2_1/c", "property": "orbital make-up of the electronic states", "method": {"name": "r²SCAN+rVV10, with Löwdin's projections of the states", "program": "our DFT code", "known_error": "In our tests on 61 crystals, our DFT code and VASP agreed within 0.05 eV on a centre and 1 point on a share nine times in ten, but another choice of orbitals often changes a share by 10 to 60% of itself, and typically moves a centre by 0.1 eV, or by 0.3 for an early metal's d and 0.7 for a metal's p."}, "notes": ["Our DFT code projects the states on free atoms' orbitals, made orthogonal by Löwdin's method, and our own script averages over energy, so counts and shares are approximate.", "A shell's centre is the mean energy of the middle 80% of its filled states, over all its element's atoms, and its marks are the means around their 10% and 90% points. Its count includes its share of the bonds, so a formally empty shell has one too.", "Energies are from the valence-band top, and states are counted down to −12 eV, or −17 for Am 6d and I 5p. A shell may have gaps between its marks, so its centre is a mean and needn't be a level. Weight in a distant band can pull a mark far out, and the centre too.", "In reality the 5f states of Am are much changed by spin–orbit coupling and by correlation, which are left out, so their figures are only a rough guide.", "The shares of the highest filled and the lowest empty state are means over any states that are degenerate with them. Those within 0.3 eV can differ, since a flatter band nearby can outweigh that state.", "The rest of the states lies in shells that aren't named, such as most elements' outer s, or in no orbital, as between the atoms. Most metals' empty p shells aren't projected on, so their neighbours' counts and shares take in part of that weight.", "The d shell of Am is wide enough to take in part of the neighbours' states, so its weight in the filled states can be too high.", "These states are calculated without spin–orbit coupling, which would split I 5p.", "The remaining notes are on the crystal's structure and ground state.", "Nearly all the compounds of Am from which the hull is built are copies of like elements' compounds, so a missing competing phase is likelier than usual.", "In our tests against measurement, r²SCAN bound trivalent americium too weakly, by about 0.8 eV for each Am atom, and tetravalent by 0.4. So it can make americium divalent where it really isn't.", "r²SCAN puts the filled 5f levels of americium too high and the empty ones too low, so the real gap may be much wider than r²SCAN's, as it was by 1.5 to 2 eV in our tests of three dioxides.", "The ground state's two gaps alone don't show whether spin–orbit coupling has inverted the bands.", "With spin–orbit coupling a gap in r²SCAN+rVV10 is usually too narrow, unless the bands are inverted, so it needn't be nearer the real one than the gap without.", "r²SCAN+rVV10 can choose the wrong magnetic order, or give one to a crystal that really has none."], "caution": "The crystal's structure or ground state is in some doubt; see the notes after the results.", "structure": {"cell": {"a": 7.389, "b": 8.207, "c": 7.779, "beta": 97.52}, "sites": [["Am", "4e", 0.2069, 0.0558, 0.3082], ["I", "4e", 0.0865, 0.7241, 0.5025], ["I", "4e", 0.3993, 0.1068, 0.717]], "relaxed_in": "r²SCAN+rVV10", "starting_structure": "a measured one from the Crystallography Open Database"}, "values": {"filled_shells": {"Am 6d": {"electrons_per_atom": 1.5, "centre_eV": null, "lower_mark_eV": null, "upper_mark_eV": -2.7}, "Am 5f": {"electrons_per_atom": 7.0, "centre_eV": -0.22, "lower_mark_eV": -0.3, "upper_mark_eV": -0.1}, "I 5p": {"electrons_per_atom": 5.2, "centre_eV": -3.76, "lower_mark_eV": -5.0, "upper_mark_eV": -2.8}}, "shares_within_0.3_eV_of_the_valence_band_top_percent": {"Am 5f": 97, "I 5p": 2, "Am 6d": 1}, "shares_within_0.3_eV_of_the_conduction_band_bottom_percent": {"Am 6d": 77, "I 5p": 6, "Am 5f": 2, "the rest": 15}, "shares_of_the_highest_filled_state_percent": {"Am 5f": 90, "I 5p": 9, "Am 6d": 1, "the rest": 1}, "shares_of_the_lowest_empty_state_percent": {"Am 6d": 87, "I 5p": 2, "Am 5f": 1, "the rest": 10}, "other_spins_edge_below_the_valence_band_top_eV": 2.36, "other_spins_edge_above_the_conduction_band_bottom_eV": 0.85, "top_and_bottom_have_opposite_spins": false}, "ground_state": {"method": "r²SCAN+rVV10", "program": "our DFT code", "energy_above_hull_meV_per_atom": 0, "magnetic_order": "ferromagnetic"}, "notes_on_the_results": {"notes": ["Part of Am 6d lies far down, among the s bands, which pull its lower mark down to −13.8 eV, and can pull its centre too, which comes out at −5.73 eV, so neither is given as a value.", "The remaining notes are on the crystal's structure and ground state.", "Its volume ends 6% smaller than in the measured structure from which it began, which is beyond the usual error.", "The gap depends on the magnetic order: on the k-points of the final runs in r²SCAN+rVV10, an order with opposed spins at +4.2 meV per Am has a gap about 0.3 eV wider than the given order's."]}, "run_times": {"this_property": ["Our DFT code, r²SCAN+rVV10 single point with density of states (12 atoms, 48 k-points, 448-point k-mesh for the density of states, spin-polarised): 2.2 min on 16 vCPUs (AMD EPYC)."]}}